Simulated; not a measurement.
{"formula": "Cu3AsO4", "space_group": "I-42m", "property": "optical response and colour of a metal", "method": {"name": "r²SCAN", "program": "dft", "known_error": "In our tests on 21 metals, its reflectance near 633 nm missed the measured one by 4 percentage points in the median, but by 19 to 28 in copper, TiN and AuAl₂, and in an earlier test by 38 in VN."}, "notes": ["The spectrum is that of independent particles, without local fields or spin–orbit coupling. The free electrons' damping isn't calculated, but taken as 0.1 eV. The transitions between bands are smeared by 0.1 eV, and their lifetimes, which would smooth peaks and dips, are left out.", "A reflectance is a flat surface's at normal incidence, and the colour is that of its mirror reflection in daylight. They and ε are means over polarisations. The film is free-standing and has that mean ε, and the sunlight is AM1.5G. The sphere is far smaller than the wavelength, and a value for a range is a mean over photon energy. The dip is the lowest clear local minimum from 390 to 750 nm, and its place is only rough.", "r²SCAN puts the filled d bands of Cu too high, so any transitions from them begin too low, in a true metal by some tenths of an eV. Correlation, which makes the electrons of a narrow d band heavier, is left out, so the real plasma energies are probably lower.", "The remaining notes are on the crystal's structure and ground state.", "r²SCAN binds monovalent Cu in oxides too weakly against divalent Cu and the metal, by about 0.1 eV for each Cu atom in our test against measurement. So it makes Cu₂O unstable against CuO and Cu, though the real one is stable.", "r²SCAN puts Cu's and Ag's filled d levels too high, so such a compound's gap is typically 0.8 to 1.5 eV too narrow, and can close."], "caution": "Some of these results are doubtful; see the notes after them.", "values": {"unscreened_plasma_energy_of_free_electrons_eV": null, "polarisation_of_plasmon_and_onset": "none, as they are those of the mean ε", "lowest_plasmon_eV": null, "interband_onset_eV": null, "reflectance_percent": {"450 nm": 12, "550 nm": 17, "633 nm": 18, "650 nm": 18}, "permittivity_at_633_nm": {"ε1": 3.4, "ε2": 3.4}, "dip_in_reflectance": {"wavelength_nm": 420, "reflectance_percent": 11}, "interband_ε2": {"0.5 eV": 9.0, "0.75 eV": 9.8, "1 eV": 6.1, "1.25 eV": 4.9, "1.5 eV": 4.0, "2 eV": 3.4, "3 eV": 1.6, "5 eV": 2.3}, "colour_CIELAB": {"L*": 48, "a*": -2, "b*": 10, "C*": 10}, "sunlight_absorbed_by_an_opaque_piece_percent": 79, "daylight_through_a_10_nm_film_percent": 72, "width_of_hyperbolic_range_eV": 0.0, "absorption_of_a_small_sphere_in_water_um2_per_um3": {"400 to 700 nm": 13, "700 to 1350 nm": 9.7}, "mean_interband_ε2_from_800_to_2500_nm": 6.8}, "structure": {"cell": {"a": 4.576, "c": 9.147}, "sites": [["Cu", "2a", 0, 0, 0], ["Cu", "4d", 0, 0.5, 0.25], ["As", "2b", 0, 0, 0.5], ["O", "8i", 0.2169, 0.2169, 0.3911]], "relaxed_in": "r²SCAN", "starting_structure": "a calculated one from the Open Quantum Materials Database"}, "ground_state": {"method": "r²SCAN", "program": "dft", "energy_above_hull_meV_per_atom": 157, "magnetic_order": "none"}, "notes_on_the_results": {"notes": ["In this method it is a semimetal, whose few free carriers depend on how the Fermi level is smeared. Their plasma energy comes out about 0.9 eV (1.0 across c and 0.9 along c), which is too rough to count as a value, and the plasmon gets none either.", "Up to 8 eV, the mean ε₂ of the transitions between bands has local peaks of 3.0 at 4.5 eV and 3.4 at 6.2 eV. It is already over 1 at 0.3 eV, the lowest energy that is looked at, so no onset is given.", "At 633 nm, depending on the polarisation, it reflects 17% across c and 20% along c, a contrast of 3 points.", "Between 0.5 and 5 eV, a small sphere of it in water absorbs with its most prominent peak at 2.52 eV, where its cross-section for each volume is 17 μm² per μm³ and ε is 1.7 + 3.4i for the polarisation that absorbs most. By 5 eV that cross-section has risen further, to 24. The sphere's plasmon needs ε₁ near −3.5 and a small ε₂."]}, "run_times": {"this_property": ["r²SCAN single point with independent-particle optics (8 atoms, 600 k-points, 32 empty bands): 6.7 min on 4 vCPUs (AMD EPYC)."]}}